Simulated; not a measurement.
{"formula": "CsSnI3", "space_group": "Pnma", "property": "the band gap in LAK, TASK, mTASK or HLE17, semilocal stand-ins for a hybrid", "method": {"name": "a meta-GGA made for gaps, starting from the crystal as relaxed in r²SCAN+rVV10", "program": "VASP 6.6.1", "settings": {"functional": "HLE17"}, "run_in": "HLE17", "in_general": "Each meta-GGA is self-consistent on the ground state's structure and magnetic order, without spin–orbit coupling. Against measured gaps, our mean signed errors for s–p semiconductors and for insulators over 4.5 eV were: TASK +0.1 and −0.5 eV, mTASK +0.4 and +0.5, LAK −0.2 and −2.4, HLE17 −0.3 and −1.7, and r²SCAN −0.6 and −2.5. All were low for oxides with empty d shells, and TASK averaged −0.7 in oxides and fluorides. VASP gives the levels, and our own scripts find the band edges. Any check in GPAW calls Libxc through a wrapper of our own for LAK and HLE17, and makes some of its PAW files afresh.", "caveats": ["HLE17's authors scaled its exchange and correlation empirically, partly to match semiconductors' measured band gaps, and this crystal may have been among those used.", "Two forms have this group. This is the black perovskite, and the yellow form is calculated apart."]}, "values": {"band_gap_in_HLE17_in_eV": 1.43, "excess_of_the_least_direct_gap_over_the_band_gap_in_HLE17_in_eV": 0}, "structure": {"cell": {"a": 8.816, "b": 12.326, "c": 8.381}, "sites": [["Cs", "4c", 0.07, 0.25, 0.526], ["Sn", "4a", 0, 0, 0], ["I", "4c", 0.0018, 0.25, 0.0623], ["I", "8d", 0.1992, 0.5311, 0.3055]], "relaxed_in": "r²SCAN+rVV10", "starting_structure": "a calculated one from the Materials Project"}, "notes_on_the_results": {"notes": ["Band gap in HLE17, by VASP, on the structure that r²SCAN+rVV10 gave: 1.43 eV, direct, at Γ.", "Band gap in r²SCAN+rVV10 itself, by our DFT code in the ground state: 0.81 eV, direct, at Γ."]}, "run_times": {"this_calculation": ["VASP, HLE17 ground state and band-edge search (20 atoms, 24 k-points): 20 min on 16 vCPUs (AMD EPYC)."]}}